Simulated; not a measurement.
{"formula": "ZnNiO2", "space_group": "R-3m", "property": "band gap and magnetic moments under pressure", "method": {"name": "r²SCAN+U (U = 2.4 eV on Ni), from cells of slightly less and more volume with the shape and atoms relaxed, at 0 K", "program": "dft", "known_error": "In our tests of r²SCAN on nine mostly stiff crystals without moments, the gap's dE/d ln V was on average 1.0 eV from the measured one and its dE/dP 7 meV per GPa, though a soft crystal's error per GPa can be many times that, and those tests say nothing of a magnet's slopes."}, "notes": ["The remaining notes are on the crystal's structure and ground state.", "In our tests on oxides of divalent Mn or Ni, the gap in r²SCAN with a U was mostly too narrow, by up to 1.8 eV.", "r²SCAN+U can choose the wrong magnetic order, or give one to a crystal that really has none."], "structure": {"cell": {"a": 2.991, "c": 14.633}, "sites": [["Zn", "3a", 0, 0, 0], ["Ni", "3b", 0, 0, 0.5], ["O", "6c", 0, 0, 0.2488]], "relaxed_in": "r²SCAN+U (U = 2.4 eV on Ni)", "starting_structure": "a calculated one from the Alexandria database"}, "values": {"gap_slope_with_pressure_meV_per_GPa": 25.4, "gap_slope_with_log_volume_eV": -5.13, "least_direct_gap_slope_with_log_volume_eV": -5.25, "log_moment_slope_with_log_volume": 0.02, "hydrostatic_bulk_modulus_GPa": 202}, "ground_state": {"method": "r²SCAN+U", "program": "dft", "energy_above_hull_meV_per_atom": 61, "band_gap_eV": 2.27, "magnetic_order": "antiferromagnetic"}, "notes_on_the_results": {"notes": ["With 2% less and more volume (steps of 0.02 in ln V), and the shape and atoms relaxed, in the same magnetic order, the pressure changes by +4.22 and −3.87 GPa, which is a bulk modulus of 202 GPa. Each 1% of volume changes a by 0.33% and c by 0.34%.", "The r²SCAN+U gap changes by +104 meV when squeezed and by −101 meV when stretched, so dE/d ln V is −5.13 eV and dE/dP is 25.4 meV per GPa.", "The least direct gap changes by +107 meV when squeezed and by −103 meV when stretched, so its dE/d ln V is −5.25 eV and its dE/dP is 26.0 meV per GPa.", "The integral of the spin density's size, which is 0.50 μB per atom, changes by −0.04% when squeezed and by +0.04% when stretched, so d ln m/d ln V is 0.02."]}, "run_times": {"this_property": ["r²SCAN+U relaxation in a fixed cell, 5 runs (8 atoms, 675 k-points, spin-polarised): from 6 s (1 step) to 10 s (2 steps) on 16 vCPUs (AMD EPYC), summing to 38 s.", "r²SCAN+U single point with band energies, 3 runs (8 atoms, 675 k-points, bands at 42 k-points, spin-polarised): 15 to 18 s each on 4 vCPUs (AMD EPYC), summing to 49 s.", "Together these used 13 vCPU-minutes."]}}